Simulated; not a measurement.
{"material": "amorphous Si₆₅Sr₂₁Al₁₄ oxynitride with 40% N", "nominal_atomic_percent": {"Al": 5.75, "N": 23.56, "O": 35.34, "Si": 26.71, "Sr": 8.63}, "how_its_cells_were_made": "The learned potential PET-MAD-S 1.6 cooled 6 melts of about 101 atoms (starting temperature 3800 to 4400 K) at 83 to 98 K/ps, with its pressure corrected to DFT's, to 45% of their starting temperature, and then to 300 K in a few ps. VASP, in r²SCAN+rVV10 without spin, then relaxed each glass's atoms and volume at 0 K. Springs kept the hot anions from pairing. So fast a quench leaves more disorder than a real glass has, and the composition may really crystallise or unmix.", "cell": "Number 4 of 6. One cell's values scatter about the glass's.", "atoms_in_the_cell": {"Al": 5, "N": 23, "O": 36, "Si": 27, "Sr": 9}, "structure": {"method": "A learned potential's quench, last relaxed in r²SCAN+rVV10 by our DFT code.", "cubic_cell_side_angstrom": 11.051, "positions_angstrom": {"Al": [[2.77, 3.48, 2.96], [5.51, 7.24, 1.62], [9.56, 4.74, 6.77], [4.08, 0.77, 1.74], [3.06, 9.12, 2.39]], "N": [[6.87, 6.31, 2.46], [9.66, 6.61, 6.66], [6.86, 6.54, 5.21], [3.27, 0.22, 0.09], [6.46, 3.68, 1.25], [7.31, 8.88, 3.46], [2.07, 4.56, 1.64], [4.67, 8.41, 2.77], [5.67, 10.87, 1.96], [6.0, 10.41, 10.26], [0.4, 0.01, 4.25], [4.01, 4.25, 10.65], [11.05, 4.55, 3.39], [5.48, 1.7, 10.83], [2.55, 8.45, 8.91], [1.85, 9.0, 0.72], [0.35, 4.29, 6.18], [8.28, 9.1, 7.13], [8.58, 3.81, 2.42], [7.95, 1.16, 1.09], [8.43, 6.99, 9.09], [3.97, 2.59, 1.9], [3.07, 10.92, 3.15]], "O": [[0.16, 1.61, 6.54], [3.72, 7.85, 6.45], [10.36, 9.06, 1.68], [5.08, 3.67, 8.22], [2.36, 6.49, 10.81], [1.78, 2.22, 3.62], [7.72, 4.65, 7.13], [4.27, 6.03, 1.59], [2.57, 4.66, 4.43], [9.17, 6.8, 3.83], [4.27, 8.3, 11.02], [3.12, 0.04, 5.94], [10.81, 4.35, 0.48], [4.21, 0.61, 8.48], [6.07, 3.91, 5.08], [0.28, 6.65, 1.5], [6.55, 1.6, 6.32], [6.56, 7.7, 11.01], [1.56, 2.77, 8.33], [9.24, 0.12, 5.67], [8.22, 5.62, 0.28], [8.79, 4.39, 5.05], [10.13, 8.77, 5.08], [1.08, 0.55, 1.62], [5.29, 10.34, 4.59], [11.02, 9.79, 7.18], [7.03, 1.94, 3.57], [6.2, 5.47, 9.69], [0.71, 0.18, 10.19], [3.93, 6.06, 8.46], [0.62, 6.6, 4.91], [9.96, 3.53, 8.08], [5.28, 8.34, 8.6], [9.85, 2.2, 4.23], [1.65, 8.32, 3.11], [4.57, 1.8, 4.63]], "Si": [[4.56, 0.48, 10.03], [0.44, 5.01, 1.78], [7.54, 7.22, 3.77], [7.52, 4.97, 1.67], [1.49, 0.69, 3.22], [0.6, 8.22, 1.84], [3.97, 0.25, 4.61], [6.17, 2.26, 4.91], [3.78, 7.66, 8.04], [9.64, 9.73, 6.38], [6.52, 0.44, 0.6], [1.65, 10.73, 0.31], [9.6, 3.73, 3.74], [3.17, 5.35, 0.66], [5.58, 8.78, 10.16], [4.96, 3.13, 0.64], [8.58, 7.54, 7.56], [5.85, 9.62, 3.14], [4.76, 4.87, 9.2], [7.5, 2.49, 2.04], [2.7, 8.08, 10.51], [0.32, 3.05, 7.33], [0.97, 4.96, 4.78], [7.24, 4.98, 5.6], [10.11, 7.14, 5.1], [7.38, 6.44, 10.2], [10.53, 1.03, 5.17]], "Sr": [[10.58, 6.22, 10.12], [6.03, 10.21, 6.95], [1.34, 2.63, 10.81], [9.11, 10.54, 2.89], [1.71, 10.96, 8.13], [4.43, 6.41, 4.54], [1.6, 9.01, 5.49], [3.59, 2.49, 6.91], [7.28, 2.74, 8.49]]}}, "density": {"method": "The volume that VASP's r²SCAN+rVV10 gave after the learned potential's quench.", "known_error": "It was 4% from the measured density (root mean square) in 45 oxide glasses and dense films.", "g_per_cm3": 3.17}, "thermal_conductivity": {"method": "Calculated by the harmonic theory of Allen and Feldman, in r²SCAN+rVV10 without spin, by our plane-wave PAW DFT code. That relaxed the cell's atoms again at its volume, to 0.003 eV/Å, and found its force constants by perturbation theory, at 500 eV and Γ. They were interpolated to 4×4×4 wavevectors, with the long-ranged forces of the Born charges. A mode's diffusivity sums its couplings to the others by the heat flux, and we gave that sum's delta function a Gaussian's standard deviation of 1.5 meV, which is four spacings of the lower half of the modes. The modes have Bose–Einstein statistics, and the structure is frozen at every temperature. Anharmonicity, the long free paths of sound waves, any electrons' heat and a film's interfaces are left out.", "known_error": "It usually reads low, and it failed its check on films. For about 55 bulk oxide glasses at room temperature, it gave a median 0.8 of the measured value, and 0.65 to 1.1 for eight in ten. About a quarter of those were measured as diffusivities, which we multiplied by our own heat capacities. For 19 oxide and nitride films the median was 0.8 too, but that range was 0.5 to 1.6, and it predicted the changes between one laboratory's films no better than assuming none. In–Zn and In–Ga–Zn oxides read 0.45 to 0.75, and no oxide of Hf or Zr could be checked. Other temperatures are nearly unchecked, and the cold values can be much lower still, as Si₃N₄'s was at 100 K.", "at_300_k_w_per_m_k": 0.699, "along_x_y_and_z_at_300_k_w_per_m_k": [0.588, 0.949, 0.561], "by_temperature_w_per_m_k": {"100 K": 0.33, "150 K": 0.467, "200 K": 0.568, "250 K": 0.643, "300 K": 0.699, "400 K": 0.777, "500 K": 0.825, "600 K": 0.856}}, "dielectric_response": {"method": "Perturbation theory in r²SCAN+rVV10 by our DFT code, on a shifted 2×2×2 mesh, with the ions' part from the harmonic modes at Γ. One soft mode can dominate that part in a cell.", "known_error": "These weren't themselves checked against measurements. In 356 oxide cells both constants were a median 2% above those of a method in VASP, whose static constant erred by about 25% against measured oxides. That one was 1.6 to 1.8 times too high for five of nine films with much La or Zr, and only 0.4 to 0.6 of the four highest measured constants, those of Nb₂O₅, SrTa₂O₆, LaLuO₃ and a bismuth borate.", "electronic_dielectric_constant": 3.02, "static_dielectric_constant": 8.61, "mean_born_charges_e": {"Al": 2.55, "N": -2.19, "O": -1.87, "Si": 3.05, "Sr": 2.51}}, "run_times": ["r²SCAN+rVV10 relaxation, perturbation theory with a field and Allen–Feldman sums in our DFT code (100 atoms): 350 s on 16 vCPUs (AMD EPYC)."]}